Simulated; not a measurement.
{"formula": "La3RhSb", "space_group": "Pnma", "property": "relaxed structure and formation energy", "method": {"name": "r²SCAN+rVV10", "program": "dft"}, "notes": ["A learned potential took the relaxation's first steps, and DFT finished it. No distortion of lower symmetry was looked for, except any that an order of spins or orbitals brings, so the crystal may be unstable against one.", "The values with spin–orbit coupling rest on a further run, with no atom moved. All the others leave it out.", "The hull is built from a list of measured and predicted phases of these elements, in the same method. Most of those were relaxed by a learned potential and then loosely by DFT, which in a few left the potential's cell as it was.", "In our tests the cohesive energies of 22 transition metals missed by 0.4 eV per atom on average, and a compound carries its elements' errors in proportion.", "The states at the Fermi level are averaged over about 0.1 eV.", "A label such as La1 counts that element's sites, in the structure's order.", "The formation energy is relative to double hcp La, fcc Rh and rhombohedral Sb.", "Our list of phases has no other structure of this formula, so none was compared."], "structure": {"cell": {"a": 8.387, "b": 4.73, "c": 15.165}, "sites": [["La", "4c", 0.0345, 0.25, 0.1002], ["La", "4c", 0.1388, 0.25, 0.5088], ["La", "4c", 0.3069, 0.25, 0.7834], ["Rh", "4c", 0.1765, 0.25, 0.9363], ["Sb", "4c", 0.4161, 0.25, 0.1788]], "relaxed_in": "r²SCAN+rVV10", "before_relaxation": {"source": "a calculated one from the Alexandria database", "space_group": "Pnma", "cell": {"a": 8.464, "b": 4.718, "c": 15.266}, "sites": [["La", "4c", 0.0321, 0.25, 0.102], ["La", "4c", 0.1402, 0.25, 0.5094], ["La", "4c", 0.3091, 0.25, 0.7821], ["Rh", "4c", 0.1764, 0.25, 0.9377], ["Sb", "4c", 0.4148, 0.25, 0.1782]]}}, "values": {"formation_energy_eV_per_atom": -0.986, "energy_above_hull_meV_per_atom": 0, "cohesive_energy_eV_per_atom": 5.25, "band_gap_eV": 0.0, "states_at_fermi_level_per_eV_per_atom": 0.81, "unenhanced_sommerfeld_coefficient_mJ_per_K2_per_mol_of_atoms": 1.91, "density_g_per_cm3": 7.08, "volume_Å3_per_atom": 30.08, "magnetic_order": "none", "formation_energy_with_spin_orbit_eV_per_atom": -0.985, "band_gap_with_spin_orbit_eV": 0.0, "states_at_fermi_level_with_spin_orbit_per_eV_per_atom": 0.81, "dimensions_of_bonding": 3, "is_polar": false, "nearest_neighbours_Å": {"La–Rh": 2.56, "La–Sb": 3.36}, "neighbours": {"La1": "3 Rh (1 at 2.76 and 2 at 3.01 Å), 2 Sb at 3.42 and 3.50 Å and 7 La (1 at 3.71, 4 at 3.88 and 2 at 3.89 Å)", "La2": "2 Rh at 3.03 Å, 5 La (2 at 3.33, 1 at 3.71 and 2 at 3.88 Å) and 3 Sb (1 at 3.40 and 2 at 3.53 Å)", "La3": "1 Rh at 2.56 Å, 4 Sb (2 at 3.36 and 2 at 3.41 Å) and 2 La at 3.88 Å", "Rh": "6 La at 2.56 to 3.03 Å [octahedron, uneven bonds, angles 76 to 104°]", "Sb": "9 La at 3.36 to 3.53 Å"}, "lowest_mixture_of_other_formulas": [{"formula": "La5RhSb2", "space_group": "Pnma", "share_of_atoms": 0.8, "formation_energy_eV_per_atom": -1.038, "structure_is_from": "Alexandria"}, {"formula": "LaRh", "space_group": "P6_3/mmc", "share_of_atoms": 0.2, "formation_energy_eV_per_atom": -0.777, "structure_is_from": "Alexandria"}], "energy_above_that_mixture_meV_per_atom": 0}, "notes_on_the_results": {"notes": ["No lower state came from starting with parallel or opposed spins."], "on_the_method": {"known_error": "On compounds with a large volume per atom in our tests, it missed measured formation enthalpies by 0.06 eV per atom and volumes by 1.7% on average. Its competing phases and elements may have used any of our builds. Put on one zero, their energies agreed within 0.13 meV per atom in nine of ten, but about one magnetic run in fifty ended in another state."}}, "run_times": {"relaxation_and_ground_state": ["The learned potential PET-MAD, first guess at the structure, which DFT may not use (20 atoms): 12 s on 4 vCPUs (AMD EPYC).", "r²SCAN+rVV10 single point, 7 runs (20 atoms): from 7 s (60 k-points, light settings) to 37 s (60 k-points, spin-polarised, light settings) on 16 vCPUs, summing to 2.6 min.", "r²SCAN+rVV10 single point, 10 runs (20 atoms, 60 k-points, spin-polarised, light settings): 81 s to 3.5 min each on 4 vCPUs, summing to 20 min.", "r²SCAN+rVV10 single point, 3 runs (20 atoms, 60 k-points, spin-polarised, light settings): 4 s each on one H100 GPU, summing to 11 s.", "r²SCAN+rVV10 relaxation (20 atoms, 72 k-points, 9 steps): 33 s on 16 vCPUs (AMD EPYC).", "r²SCAN+rVV10 single point with band energies (20 atoms, 80 k-points, bands at 98 k-points): 4.6 min on 4 vCPUs (Intel Xeon 6975P-C).", "r²SCAN+rVV10 single point with density of states (20 atoms, 30 k-points, 240-point k-mesh for the density of states): 2.2 min on 4 vCPUs (Intel Xeon 6975P-C).", "r²SCAN+rVV10+SOC single point with density of states (20 atoms, 30 k-points, 240-point k-mesh for the density of states): 2.1 min on 16 vCPUs (Intel Xeon).", "Together these used 3.2 vCPU-hours and 11 s of an H100."]}}